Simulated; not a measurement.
{"material": "amorphous SiO₂/largely crystalline HfO₂ with an oxide layer of 75% B and 25% Ti", "family": "dipole layers between amorphous silica and largely crystalline hafnia", "design": {"dopant": "B", "codopant": "Ti", "share": 25}, "added_cations_1e14_per_cm2": {"B": 5.44, "Ti": 1.81}, "method": "Learned potentials made this structure. NEP89 quenched the two films, and PET-MAD relaxed them, and then, with every mass set to 25 u, melted the middle of the stack at 5000 K, held it at 3200 K for 4.5 ps, cooled it to 1400 K in 9 ps and then to 100 K, and relaxed it. r²SCAN at 500 eV (PAW, Γ point, dipole correction) then relaxed it for up to 12 steps, towards 0.12 eV/Å. Atoms tagged 0 stayed where the potentials put them, and those tagged 2 moved as one body. The undoped stacks' and crystalline oxides' values were calculated beforehand in the DFT code, with the same PAW files. A threshold shift is the vacuum step of a blank, which is the same stack with a layer of HfO₂, less this stack's.", "check_against_measurements": "This method missed its check: for six elements, differences between mean shifts were 0.32 V off, where 0.25 was allowed and predicting no change gives 0.44. That supports a large change's direction, and not its size. The other quantities are unchecked. No measured shift was compared for B. Measured with Ti alone, in other stacks: about +0.25 V for 1 nm of its oxide (Maeng et al., Applied Physics Letters 96, 082905, 2010).", "limits": "There is no silicon channel, gate metal or fixed charge, and the layer was put at the interface by hand. The potentials have no explicit long-range electrostatics. PET-MAD's energies favour large dipoles more than r²SCAN's do, so it probably exaggerates differences between layers. The slab's free faces can set its gap. The melt's height is fixed by an assumed volume for each oxide, which the added thickness mostly repeats.", "note": "This is one small glass. Its step scatters from glass to glass by 0.6 to 1.2 V, depending on the layer, so only the mean of many is a prediction. A state's shares are as the DFT code divides it among the atoms, and another division would give other shares.", "zero_of_the_shifts": "The blank only adds HfO₂ to HfO₂, which should shift nothing, yet its vacuum step lies 0.26 ± 0.05 V from that of the stack with no layer, for an unknown cause. So the zero of these shifts is unsure by about that much, and those from the blank were mostly more negative than the measured ones. This layer's mean shift is negative from the blank and positive from the stack with no layer, so the calculation doesn't show which way it moves a threshold.", "threshold_shift_of_all_cells_V": {"mean": -0.088, "standard_error": 0.072, "cells": 128, "mean_from_the_stack_with_no_layer": 0.177}, "r2SCAN": {"vacuum_step_hafnia_less_silica_eV": -0.079, "slab_gap_eV": 2.944, "highest_filled_state_shares": {"Si": 0.0, "O": 0.95, "Hf": 0.04, "B": 0.0, "Ti": 0.0}, "lowest_empty_state_shares": {"Si": 0.0, "O": 0.21, "Hf": 0.05, "B": 0.0, "Ti": 0.74}, "threshold_shift_V": -0.317, "largest_force_left_eV_per_angstrom": 0.099, "dopants": {"B": {"effective_coordination_number": 3.11, "oxygen_bond_angstrom": 1.381, "share_of_its_oxygens_on_Si": 0.39, "share_of_its_oxygens_on_Hf": 0.67}, "Ti": {"effective_coordination_number": 5.16, "oxygen_bond_angstrom": 1.924, "share_of_its_oxygens_on_Si": 0.27, "share_of_its_oxygens_on_Hf": 0.82}}, "Si_O_Si_bridges": 42, "oxygens_on_one_Si": 12, "O_O_bonds": 0}, "structure_from_the_learned_potentials": {"cell_angstrom": [10.5, 10.5, 29.0], "elements": "Si O O Si Si Si Si O O Si Si O Si O O O O O O Si O O Si O O O O Si O Si O Si O O O O O O Si O O O Si O Si O Si Si O Si O Si Si O O Si O O O O O O O Si O Si O O O O O O O O O O Hf O O O O O O Hf Hf O Hf Hf Hf Hf O Hf O O Hf Hf Hf O O O O O O Hf Hf O O O O O O O Hf O O Hf O O O O O Hf O Hf O O O O O O O Hf O Hf O Hf Hf O O O Hf O Hf Hf O O O O B O O O Ti O O B B B O O O B B O Ti", "tags": "111001111100101010001101100110101000101010111000011100101001101101110101111211211211111112111211211121221121112122111221211122121221121121112211111111111111111111111", "positions_angstrom": [[9.084, 0.683, 13.322], [1.96, 5.961, 10.316], [3.99, 7.666, 10.828], [3.596, 3.694, 6.418], [5.059, 10.08, 8.238], [7.277, 2.642, 12.17], [10.244, 4.986, 12.665], [8.957, 0.126, 11.809], [0.092, 0.669, 13.912], [0.065, 7.895, 13.152], [6.963, 6.134, 8.006], [6.933, 4.547, 8.296], [9.734, 9.536, 10.917], [4.485, 0.013, 5.028], [4.333, 5.054, 10.392], [4.47, 0.942, 7.542], [1.72, 1.534, 12.437], [0.477, 1.61, 7.685], [4.698, 9.013, 7.09], [1.615, 8.083, 6.877], [0.806, 4.581, 13.781], [10.18, 5.796, 9.145], [4.222, 6.594, 6.371], [8.751, 4.792, 13.255], [7.797, 3.259, 10.747], [10.227, 4.294, 7.028], [6.672, 10.283, 8.405], [4.817, 9.022, 10.993], [3.142, 3.853, 12.962], [5.058, 1.201, 6.025], [6.415, 3.854, 12.977], [3.952, 9.093, 5.627], [10.11, 10.313, 9.544], [4.401, 7.62, 5.09], [2.312, 8.982, 5.668], [0.42, 6.954, 6.805], [1.122, 7.598, 14.347], [8.428, 6.353, 7.303], [4.236, 3.619, 9.583], [5.656, 6.439, 7.114], [0.401, 8.998, 11.969], [4.059, 3.789, 7.966], [2.953, 2.5, 12.098], [3.221, 2.701, 10.515], [7.137, 3.216, 9.231], [4.502, 2.638, 5.574], [7.608, 0.792, 7.506], [0.862, 3.185, 7.502], [8.03, 2.126, 8.377], [7.374, 7.517, 10.797], [1.122, 3.169, 16.776], [0.788, 4.924, 9.945], [9.959, 5.845, 7.544], [2.048, 3.235, 6.402], [8.816, 8.219, 10.631], [10.395, 0.1, 7.939], [6.885, 6.967, 9.368], [1.39, 3.783, 8.929], [3.802, 5.15, 5.77], [4.411, 9.831, 9.653], [4.554, 10.134, 12.154], [8.996, 0.065, 7.077], [6.653, 6.015, 14.536], [3.356, 6.203, 11.088], [0.916, 9.347, 7.678], [7.236, 5.349, 13.198], [5.626, 2.775, 9.637], [6.372, 8.708, 11.196], [6.688, 1.162, 6.19], [0.114, 4.236, 11.252], [2.917, 7.122, 7.286], [7.183, 6.329, 11.899], [3.855, 10.097, 20.144], [1.362, 1.028, 19.679], [6.393, 8.315, 19.97], [6.827, 0.313, 23.972], [5.878, 7.306, 15.903], [2.363, 0.014, 14.217], [8.757, 6.089, 22.332], [7.364, 1.437, 16.369], [7.545, 8.439, 15.704], [10.021, 4.049, 21.591], [5.164, 1.113, 15.336], [8.27, 1.189, 18.124], [0.829, 7.427, 16.391], [4.577, 7.156, 17.623], [3.625, 10.157, 15.732], [5.543, 6.402, 19.265], [0.139, 2.444, 20.474], [5.354, 5.889, 22.842], [9.184, 7.786, 20.058], [5.676, 2.351, 21.118], [6.399, 4.517, 18.631], [3.667, 9.481, 22.8], [5.692, 10.125, 19.243], [10.387, 5.936, 21.0], [7.693, 7.667, 21.626], [3.925, 4.93, 19.023], [5.706, 3.108, 16.358], [9.154, 8.183, 13.95], [6.739, 4.891, 23.816], [2.774, 2.534, 15.169], [0.459, 7.59, 22.096], [5.587, 9.932, 22.782], [3.107, 8.362, 18.683], [9.312, 5.32, 19.416], [7.501, 2.756, 21.882], [6.377, 6.052, 21.112], [6.247, 1.737, 18.953], [1.787, 6.756, 18.206], [2.079, 2.552, 21.717], [1.295, 8.972, 19.358], [2.831, 0.624, 21.544], [6.152, 7.96, 22.952], [7.285, 9.86, 18.016], [8.634, 8.356, 18.069], [1.782, 5.668, 15.956], [6.472, 0.345, 21.164], [4.713, 4.176, 21.818], [10.116, 9.079, 16.919], [3.6, 6.621, 23.344], [2.93, 4.092, 20.824], [2.338, 1.017, 16.924], [0.882, 10.449, 17.959], [8.635, 9.347, 22.243], [9.979, 0.881, 21.687], [3.358, 3.194, 17.343], [8.992, 2.476, 23.921], [7.103, 6.814, 17.803], [1.928, 5.715, 21.309], [4.547, 1.367, 22.368], [2.159, 4.821, 17.793], [2.168, 8.989, 16.829], [8.269, 1.005, 22.802], [9.551, 6.622, 17.072], [10.311, 9.434, 20.943], [8.393, 4.132, 23.017], [9.002, 2.498, 19.391], [4.135, 2.563, 19.822], [9.29, 3.627, 16.814], [2.55, 7.748, 22.1], [1.546, 9.679, 21.848], [8.391, 5.081, 17.836], [4.468, 3.206, 14.55], [4.314, 1.837, 12.822], [4.084, 5.079, 15.001], [3.042, 6.331, 12.671], [8.449, 2.172, 13.184], [6.143, 1.788, 16.052], [6.379, 1.271, 11.968], [8.164, 10.291, 14.329], [10.36, 6.552, 12.291], [2.44, 5.398, 14.116], [4.644, 8.554, 15.123], [3.77, 7.389, 20.376], [8.289, 8.979, 14.677], [10.315, 2.75, 16.837], [5.134, 0.848, 12.302], [4.444, 9.79, 17.709], [10.082, 1.409, 17.068], [9.496, 10.222, 19.092], [1.428, 0.723, 13.549], [2.395, 2.369, 16.514], [1.326, 3.953, 19.419], [5.007, 3.289, 18.264]]}, "structure_after_r2SCAN": {"cell_angstrom": [10.5, 10.5, 29.0], "elements": "Si O O Si Si Si Si O O Si Si O Si O O O O O O Si O O Si O O O O Si O Si O Si O O O O O O Si O O O Si O Si O Si Si O Si O Si Si O O Si O O O O O O O Si O Si O O O O O O O O O O Hf O O O O O O Hf Hf O Hf Hf Hf Hf O Hf O O Hf Hf Hf O O O O O O Hf Hf O O O O O O O Hf O O Hf O O O O O Hf O Hf O O O O O O O Hf O Hf O Hf Hf O O O Hf O Hf Hf O O O O B O O O Ti O O B B B O O O B B O Ti", "tags": "111001111100101010001101100110101000101010111000011100101001101101110101111211211211111112111211211121221121112122111221211122121221121121112211111111111111111111111", "positions_angstrom": [[9.227, 0.74, 13.258], [2.036, 5.994, 10.212], [4.098, 7.698, 10.715], [3.596, 3.694, 6.418], [5.059, 10.08, 8.238], [7.408, 2.673, 12.128], [10.381, 5.031, 12.646], [9.038, 0.137, 11.774], [0.235, 0.686, 13.826], [0.19, 7.96, 13.03], [6.963, 6.134, 8.006], [6.933, 4.547, 8.296], [9.791, 9.553, 10.868], [4.485, 0.013, 5.028], [4.413, 5.086, 10.336], [4.47, 0.942, 7.542], [1.807, 1.622, 12.359], [0.477, 1.61, 7.685], [4.698, 9.013, 7.09], [1.615, 8.083, 6.877], [0.945, 4.632, 13.753], [10.199, 5.806, 9.142], [4.222, 6.594, 6.371], [8.891, 4.841, 13.238], [7.877, 3.311, 10.702], [10.227, 4.294, 7.028], [6.672, 10.283, 8.405], [4.893, 9.06, 10.979], [3.281, 3.962, 12.796], [5.058, 1.201, 6.025], [6.552, 3.894, 12.936], [3.952, 9.093, 5.627], [10.124, 10.364, 9.521], [4.401, 7.62, 5.09], [2.312, 8.982, 5.668], [0.42, 6.954, 6.805], [1.267, 7.762, 14.207], [8.428, 6.353, 7.303], [4.291, 3.639, 9.558], [5.656, 6.439, 7.114], [0.52, 9.03, 11.826], [4.059, 3.789, 7.966], [3.043, 2.57, 12.021], [3.25, 2.73, 10.431], [7.165, 3.227, 9.223], [4.502, 2.638, 5.574], [7.608, 0.792, 7.506], [0.862, 3.185, 7.502], [8.03, 2.126, 8.377], [7.438, 7.542, 10.756], [1.383, 3.334, 16.604], [0.841, 4.955, 9.918], [9.959, 5.845, 7.544], [2.048, 3.235, 6.402], [8.877, 8.241, 10.569], [10.395, 0.1, 7.939], [6.902, 6.998, 9.343], [1.39, 3.783, 8.929], [3.802, 5.15, 5.77], [4.439, 9.893, 9.67], [4.673, 10.181, 12.141], [8.996, 0.065, 7.077], [6.819, 6.071, 14.476], [3.432, 6.253, 10.984], [0.916, 9.347, 7.678], [7.384, 5.39, 13.15], [5.667, 2.777, 9.644], [6.445, 8.727, 11.187], [6.688, 1.162, 6.19], [0.221, 4.261, 11.243], [2.917, 7.122, 7.286], [7.299, 6.337, 11.836], [4.095, 10.293, 19.889], [1.576, 1.205, 19.449], [6.641, 8.515, 19.739], [7.077, 0.513, 23.737], [6.038, 7.428, 15.763], [2.532, 0.105, 14.088], [9.007, 6.29, 22.097], [7.641, 1.65, 16.116], [7.745, 8.506, 15.601], [10.271, 4.249, 21.356], [5.407, 1.272, 15.155], [8.525, 1.381, 17.877], [1.042, 7.599, 16.227], [4.763, 7.273, 17.415], [3.87, 10.29, 15.542], [5.79, 6.568, 19.068], [0.379, 2.647, 20.246], [5.604, 6.09, 22.606], [9.427, 7.965, 19.832], [5.924, 2.563, 20.894], [6.64, 4.675, 18.437], [3.917, 9.681, 22.565], [5.945, 10.316, 19.016], [10.63, 6.14, 20.765], [7.943, 7.868, 21.391], [4.176, 5.101, 18.816], [5.96, 3.288, 16.135], [9.264, 8.26, 13.778], [6.989, 5.091, 23.58], [2.967, 2.662, 14.964], [0.709, 7.791, 21.861], [5.837, 10.132, 22.546], [3.346, 8.533, 18.474], [9.571, 5.491, 19.166], [7.751, 2.956, 21.647], [6.636, 6.238, 20.877], [6.479, 1.917, 18.699], [2.011, 6.922, 18.029], [2.329, 2.753, 21.482], [1.536, 9.154, 19.13], [3.081, 0.825, 21.309], [6.402, 8.16, 22.717], [7.525, 10.069, 17.778], [8.842, 8.536, 17.845], [2.011, 5.847, 15.786], [6.722, 0.545, 20.929], [4.963, 4.377, 21.583], [10.338, 9.254, 16.698], [3.85, 6.821, 23.109], [3.175, 4.291, 20.615], [2.601, 1.18, 16.752], [1.116, 10.629, 17.733], [8.886, 9.547, 22.008], [10.23, 1.081, 21.452], [3.626, 3.362, 17.111], [9.242, 2.677, 23.686], [7.32, 6.972, 17.636], [2.178, 5.916, 21.074], [4.797, 1.567, 22.133], [2.424, 4.998, 17.603], [2.407, 9.157, 16.631], [8.519, 1.206, 22.567], [9.763, 6.797, 16.853], [10.564, 9.637, 20.714], [8.643, 4.332, 22.782], [9.249, 2.692, 19.141], [4.375, 2.743, 19.608], [9.554, 3.813, 16.574], [2.8, 7.948, 21.864], [1.796, 9.88, 21.613], [8.631, 5.243, 17.605], [4.682, 3.331, 14.388], [4.428, 1.918, 12.696], [4.275, 5.202, 14.816], [3.106, 6.445, 12.553], [8.621, 2.238, 13.098], [6.405, 1.975, 15.832], [6.514, 1.305, 11.96], [8.31, 10.371, 14.272], [10.492, 6.583, 12.226], [2.601, 5.458, 13.99], [4.858, 8.681, 14.91], [4.035, 7.582, 20.158], [8.451, 9.053, 14.559], [10.572, 2.93, 16.612], [5.25, 0.902, 12.246], [4.724, 9.894, 17.474], [10.329, 1.586, 16.819], [9.727, 10.401, 18.857], [1.563, 0.786, 13.454], [2.628, 2.527, 16.322], [1.588, 4.125, 19.205], [5.252, 3.461, 18.054]]}, "run_times": ["melt and quench of 2 cells with the learned potential PET-MAD, 64 runs (165 atoms): 2,406 to 5,073 s each on 4 vCPUs (AMD EPYC, Intel Xeon).", "r²SCAN relaxation, 128 runs (165 atoms): 118 to 1,093 s each on 16 vCPUs (AMD EPYC, Intel Xeon).", "HSE06 single point, 4 runs (165 atoms): 463 to 652 s each on 16 vCPUs (AMD EPYC, Intel Xeon)."]}